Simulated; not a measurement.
{"what": "The least recoil energy that knocks Cu off a surface, as in sputtering and in the ion step of plasma atomic layer etching", "surface": "bare Cu(110)", "kick": "It's given to the Cu atom, 25° from the outward normal, towards one azimuth that was drawn at random from those with no atom straight ahead.", "series": "Other records change the material, its ending, the modifier, its coverage, the kicked atoms or the angle.", "method": "Born–Oppenheimer molecular dynamics in plane-wave PAW DFT, with r²SCAN in VASP, a cutoff of 400 eV and no dipole correction. It has a shifted 2×2 mesh, Gaussian smearing of 0.2 eV, whose free energy it follows, and the PAW file Cu.", "search": "The kicked atoms are given one common velocity, and the rest start still, at 0 K. Velocity Verlet moves them on VASP's forces, with no thermostat and a time step that keeps each move under about 0.1 Å. As bonds stretch, the electrons are solved again from spin-polarised starts, and a lower state is taken. A trial near the threshold then goes back to about where that state became the lower. The energy that it still gains is added to the outward motion of the kicked atoms and their ligands. A trial ends once the leading atom has turned back, or has come clear, with whatever it carries, by 2.5 Å more than the covalent radii's sum and at least 4 Å, or by 0.8 Å less once it's over the whole slab and pulled by under 0.2 eV/Å. One that does neither in 1.6 ps or 700 steps, or that nears the slab's next image, counts as not leaving. One that is clear counts as leaving if it has energy to spare. That is its kinetic energy along the normal, less the binding that remains and the numerical drift of the total energy, of which a hot molecule, or one with atoms that weren't kicked, is charged only its rise's share. The binding comes from the slab and the fragment calculated apart, each neutral and as it stands. Kicks are tried until one that takes it off and one that doesn't lie within 6%. That assumes that a stronger kick never does less, which can fail where the atom runs into others or can take them with it. Where that seemed likely, a weaker kick was tried too.", "limits": "This is one site and one direction, and counts only the first flight. What leaves is taken to be neutral, and the electrons stay in their lowest state that was found. Their total spin is free to change, which a real flight may be too quick for, and would then cost more. There are no vibrations, which would spread the threshold, and no spin–orbit coupling, which would lower it for a heavy open-shell atom. It isn't the ion energy at which sputtering begins, since an ion passes on only part of its energy, and that has to be turned outwards.", "check_against_measurements": "Three thresholds in r²SCAN were checked against electron-beam damage. A threshold's largest part is the energy to free an atom, which was checked by 24 elements' cohesive energies, without zero-point or spin–orbit terms. In r²SCAN those are a mean of 0.36 eV (6%) off, and the differences between elements 0.51 eV (25%), of which 94% have the right sign. The three thresholds meet the marks that were set beforehand, but those differences miss theirs, of 20%, so a comparison between elemental solids is rough. Cu's own cohesive energy is 3.86 eV, 10.7% over the measured one (Kittel, 2005).", "slab": "Cu₆₄, over 72 Å². The slab was cut from the bulk crystal, with 8 atomic layers. The lowest 3 are held at the bulk's places. Its lattice is r²SCAN+rVV10's, from our DFT code. Its free atoms were relaxed in r²SCAN in VASP, to a largest force of 0.03 eV/Å. The relaxation was local, and in this one cell, so it can miss a reconstruction of the real face.", "threshold_in_r²SCAN": {"eV": 6.43, "between_eV": [6.176, 6.516], "found": "where the spare energy vanishes, by interpolation", "the_Cu_leaves_just_above_it_as": "Cu", "ratio_to_the_frozen_removal_energy": 1.52, "note": "After a kick of 6.176 eV, Cu comes clear, but too slowly along the normal to get away. It then still has 1.6 eV of sideways motion, and wasn't followed further, so it might bounce off, and a kick under this threshold remove it in the end."}, "the_kicked_atoms": {"about": "In r²SCAN, before the kick. Bonds are judged by distance, up to 1.25 times the covalent radii's sum, but none is counted between a compound's cations, and only one for an H on a non-metal. Bader's charges scatter by about 0.1 e between like atoms.", "kicked_mass_Da": 63.5, "depth_of_the_Cu_under_the_highest_atom_Å": 0.0, "bonds_to_the_rest_Å": {"Cu–Cu": [2.46, 2.46, 2.46, 2.46, 2.47, 2.52, 2.52]}, "Bader_charges_e": {"the_kicked_Cu": -0.01, "mean_of_the_atoms_that_hold_it": {"Cu": -0.01}}}, "frozen_removal_energy": {"about": "The energy to take the kicked atoms far away with every atom frozen, theirs and the slab's, as single points on the r²SCAN structure. The slab and the free atoms are each neutral, and each the lowest that a few starting spins led to. The other methods start from r²SCAN's electronic states, and only rVV10 has long-range dispersion. Nothing relaxes, so it's more than a desorption energy.", "eV": {"r²SCAN": 4.24, "r²SCAN+rVV10": 4.48, "PBEsol": 4.43, "RPBE": 3.17}, "the_methods": "agree that it costs energy", "spread_eV": 1.31, "spread_%_of_r²SCAN's": 30.9, "moments_in_r²SCAN_μB": {"free Cu": 1, "the slab that is left": 0.01}}, "trials_in_r²SCAN": [{"kick_eV": 6.176, "outcome": "Cu comes clear, but would fall back", "after_fs": 269, "steps_calculated": 86, "highest_rise_Å": 4.03, "kinetic_energy_along_the_normal_eV": 0.0, "binding_that_remains_eV": 0.16, "spare_eV": -0.24, "gained_by_changes_of_spin_state_eV": 0.01, "drift_of_the_total_energy_%_of_the_kick": 1.3}, {"kick_eV": 6.516, "outcome": "Cu leaves", "after_fs": 206, "steps_calculated": 73, "highest_rise_Å": 4.41, "kinetic_energy_along_the_normal_eV": 0.32, "binding_that_remains_eV": 0.12, "spare_eV": 0.08, "gained_by_changes_of_spin_state_eV": 0.01, "drift_of_the_total_energy_%_of_the_kick": 1.7}, {"kick_eV": 6.874, "outcome": "Cu leaves", "after_fs": 179, "steps_calculated": 72, "highest_rise_Å": 4.44, "kinetic_energy_along_the_normal_eV": 0.69, "binding_that_remains_eV": 0.11, "spare_eV": 0.41, "gained_by_changes_of_spin_state_eV": 0.03, "drift_of_the_total_energy_%_of_the_kick": 2.3}], "the_slowest_flight_that_left": {"about": "In r²SCAN, after the kick of 6.516 eV. The rise, the kinetic energy and the pull are along the normal, for the centre of mass of the kicked atoms with any ligands that hung on them, less any that have broken away. Their moment is that within the PAW spheres, which hold only part of it.", "columns": ["fs", "rise_Å", "kinetic_energy_eV", "the_cell's_potential_energy_eV", "pull_back_eV_per_Å", "moment_μB"], "rows": [[13.26, 0.53, 4.93, 0.49, 1.28, 0.0], [26.16, 1.01, 4.23, 1.2, 1.62, 0.0], [42.32, 1.55, 3.3, 2.01, 1.82, 0.0], [57.3, 2.0, 2.57, 2.61, 1.45, 0.0], [78.98, 2.55, 1.78, 3.25, 1.37, 0.0], [102.49, 3.05, 1.17, 3.68, 1.14, 0.0], [130.84, 3.52, 0.73, 3.98, 0.7, 0.2], [167.59, 4.0, 0.44, 4.23, 0.43, 0.26]], "hardest_pull_eV_per_Å": 1.82, "at_a_rise_of_Å": 1.55, "as_Cu_comes_clear": {"angle_from_the_normal_deg": 67, "kinetic_energy_of_its_sideways_motion_eV": 1.77, "kinetic_energy_of_the_slab_eV": 0.14, "largest_move_of_an_atom_of_the_slab_Å": 0.31}}, "least_energy_of_a_particle_that_could_give_the_kick": {"about": "By the kinematics of one elastic head-on collision, from the r²SCAN threshold. They hold only for one direct hit from behind the atom, as by an electron that has crossed a thin foil, and aren't thresholds for a plasma's ions.", "an_ion_eV": {"He": 28.8, "Ne": 8.79, "Ar": 6.78, "Kr": 6.55, "Xe": 7.31}, "an_electron_keV": 161.0}, "tests_of_the_method": {"The frozen removal energy in r²SCAN on a Γ-centred 3×5 mesh": {"eV": 4.25, "difference_eV": 0.02, "difference_%": 0.4}}, "structure": {"about": "In Å, with atoms counted from 0.", "cell": [[10.07, 0.0, 0.0], [0.0, 7.121, 0.0], [0.0, 0.0, 22.7]], "symbols": ["Cu", "Cu", "Cu", "Cu", "Cu", "Cu", "Cu", "Cu", "Cu", "Cu", "Cu", "Cu", "Cu", "Cu", "Cu", "Cu", "Cu", "Cu", "Cu", "Cu", "Cu", "Cu", "Cu", "Cu", "Cu", "Cu", "Cu", "Cu", "Cu", "Cu", "Cu", "Cu", "Cu", "Cu", "Cu", "Cu", "Cu", "Cu", "Cu", "Cu", "Cu", "Cu", "Cu", "Cu", "Cu", "Cu", "Cu", "Cu", "Cu", "Cu", "Cu", "Cu", "Cu", "Cu", "Cu", "Cu", "Cu", "Cu", "Cu", "Cu", "Cu", "Cu", "Cu", "Cu"], "positions": [[1.259, 1.78, 2.0], [1.259, 5.34, 2.0], [3.776, 1.78, 2.0], [3.776, 5.34, 2.0], [6.294, 1.78, 2.0], [6.294, 5.34, 2.0], [8.811, 1.78, 2.0], [8.811, 5.34, 2.0], [2.518, 3.56, 3.259], [2.518, 0.0, 3.259], [5.035, 3.56, 3.259], [5.035, 0.0, 3.259], [7.552, 3.56, 3.259], [7.552, 0.0, 3.259], [0.0, 3.56, 3.259], [0.0, 0.0, 3.259], [3.776, 5.34, 4.518], [3.776, 1.78, 4.518], [6.294, 5.34, 4.518], [6.294, 1.78, 4.518], [8.811, 5.34, 4.518], [8.811, 1.78, 4.518], [1.259, 5.34, 4.518], [1.259, 1.78, 4.518], [5.035, 0.0, 5.808], [5.035, 3.56, 5.808], [7.552, 0.001, 5.808], [7.553, 3.56, 5.808], [0.0, 0.0, 5.808], [0.0, 3.56, 5.808], [2.517, 0.0, 5.807], [2.517, 3.56, 5.808], [6.293, 1.78, 7.1], [6.293, 5.341, 7.099], [8.811, 1.78, 7.099], [8.811, 5.341, 7.099], [1.258, 1.78, 7.099], [1.258, 5.34, 7.099], [3.776, 1.78, 7.099], [3.776, 5.34, 7.099], [7.552, 3.56, 8.368], [7.552, 0.001, 8.368], [-0.001, 3.56, 8.368], [-0.001, 0.0, 8.368], [2.517, 3.56, 8.368], [2.517, 0.0, 8.368], [5.034, 3.56, 8.368], [5.035, 0.0, 8.368], [8.81, 5.34, 9.7], [8.811, 1.78, 9.701], [1.258, 5.34, 9.7], [1.258, 1.78, 9.7], [3.776, 5.34, 9.7], [3.775, 1.78, 9.701], [6.293, 5.341, 9.7], [6.293, 1.78, 9.702], [0.0, 0.0, 10.841], [-0.001, 3.561, 10.841], [2.517, 0.0, 10.841], [2.517, 3.56, 10.841], [5.034, -0.001, 10.841], [5.034, 3.561, 10.841], [7.552, 0.0, 10.841], [7.552, 3.561, 10.841]], "held_atoms": [0, 1, 2, 3, 4, 5, 6, 7, 8, 9, 10, 11, 12, 13, 14, 15, 16, 17, 18, 19, 20, 21, 22, 23], "kicked_atoms": [56], "direction_of_the_kick": [0.144, -0.397, 0.906], "moves_of_over_0.2_Å_by_the_end_of_the_trial_at_6.516_eV": {"Cu 42": [0.02, 0.05, 0.22], "Cu 56": [1.41, -4.25, 4.41], "Cu 57": [0.01, 0.06, 0.3]}}, "run_times": ["r²SCAN relaxation in VASP (64 atoms): 1,364 s on 32 vCPUs (AMD EPYC).", "single point in VASP (r²SCAN), 7 runs (63 to 64 atoms): 285 to 1,291 s each on 32 vCPUs (AMD EPYC, Intel Xeon).", "single points of a free atom or molecule in VASP, in several spin states (r²SCAN) (1 atoms): 79 s on 16 vCPUs (AMD EPYC).", "a leg of a r²SCAN trajectory in VASP, 8 runs (64 atoms): 1,682 to 6,381 s each on 32 vCPUs (AMD EPYC, Intel Xeon).", "single points in VASP (r²SCAN, r²SCAN+rVV10, PBEsol, RPBE), 2 runs (63 to 64 atoms): 351 to 373 s each on 32 vCPUs (Intel Xeon).", "single points of a free atom or molecule in VASP, in several spin states (r²SCAN, r²SCAN+rVV10, PBEsol, RPBE) (1 atoms): 105 s on 16 vCPUs (AMD EPYC).", "r²SCAN single point in VASP, with Bader's charges by critic2 (64 atoms): 348 s on 32 vCPUs (AMD EPYC)."]}